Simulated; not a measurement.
{"formula": "DyAl3Cl12", "space_group": "P3_112", "property": "point defect", "of": {"defect": "Ti on Al's site", "site": ["Al", "6c", 0.0305, 0.4434, 0.2653]}, "method": {"name": "HSE06 supercell at one k-point, with the atoms held where r²SCAN+rVV10 left them after a search in PBEsol, and corrected for its size", "program": "VASP 6.6.1, with our DFT code for the band gap and the permittivities, and pydefect 0.10.1 for the correction", "known_error": "Twelve levels of V to Ni in five semiconductors, none an oxide or halide, lay 0.2 eV too near the valence band on average and up to 0.75."}, "notes": ["Where Ti has a partly filled d or f shell, its levels are less sure, since its structures and spins come from semilocal functionals, and a hybrid too can misplace such a shell.", "Each charge's spin was chosen at a k-point that splits degenerate levels, and in PBEsol unless another came close there, so a higher one may be the true one. Only the nearest neighbours are listed, so longer bonds may be left out.", "The remaining notes are on the crystal's structure and ground state.", "Dy is calculated as trivalent, with its 4f electrons held in the core, so their moment and levels are left out. Its PAW file is pslibrary's, regenerated with an added f projector that was set by agreement with VASP.", "The gap in r²SCAN+rVV10 is usually too narrow, but the 4f levels that are left out, above all Pr's and Tb's, can really lie inside a wide gap, and make the real one narrower still."], "caution": "Some of these results are doubtful; see the notes after them.", "values": {"host_band_gap_eV": 5.7, "stable_charges": [1, 0, -1], "transition_levels": [{"charges": "+1/0", "above_valence_band_eV": 2.13, "below_conduction_band_eV": 3.58}, {"charges": "0/-1", "above_valence_band_eV": 5.43, "below_conduction_band_eV": 0.27}]}, "structure": {"cell": {"a": 10.331, "c": 15.305}, "sites": [["Dy", "3a", 0.1689, 0.8311, "1/3"], ["Al", "3b", 0.9286, 0.0714, "5/6"], ["Al", "6c", 0.0305, 0.4434, 0.2653], ["Cl", "6c", 0.0092, 0.1754, 0.5147], ["Cl", "6c", 0.0208, 0.4775, 0.6087], ["Cl", "6c", 0.1589, 0.3401, 0.2846], ["Cl", "6c", 0.1616, 0.5028, 0.8041], ["Cl", "6c", 0.2796, 0.1297, 0.3849], ["Cl", "6c", 0.5007, 0.1808, 0.8753]], "relaxed_in": "r²SCAN+rVV10", "starting_structure": "a measured one from the Crystallography Open Database"}, "ground_state": {"method": "r²SCAN+rVV10", "program": "our DFT code", "energy_above_hull_meV_per_atom": 39, "magnetic_order_without_4f_moments": "none"}, "notes_on_the_results": {"notes": ["Charges from +1 to −1 were calculated, in a supercell of 48 atoms whose images lie 10.3 Å apart. There, at one mean-value k-point, away from Γ, VASP relaxed 13 defect structures with PBEsol, and then, with r²SCAN+rVV10, the best at each charge that the defect held. A relaxation stops, often at its first step in the second functional, once it is predicted to gain under 4 meV more in the first or 8 meV in the second, and that gain is counted. One that runs out of steps may have up to 50 meV left. The size correction (after Kumagai and Oba) uses a static permittivity taken as 3.9. In our DFT code's perturbation theory with r²SCAN a polar vibration is too near zero in frequency to fix the permittivity, and that vibration is taken as real and very soft. Of two sites it is on the one that is lowest at a charge of +1, by 0.56 eV in PBEsol. Its other charges were started only there, and on another site its levels may differ.", "VASP then ran HSE06 on three of the defect's structures and on the perfect cell, with the atoms held. Those are the states that were stable in r²SCAN or might become so, with any other spin that lay lowest in PBEsol but that neither of the two could hold, and the hybrid hasn't tested any other charge. The valence-band top is the perfect cell's highest level, moved by r²SCAN's step from its k-point to the true top, and the gap of 5.7 eV is HSE06's by our DFT code. The 4f electrons of Dy are held in the core, so any band edge, level or trapping that they would bring is left out.", "As the Fermi level rises through the gap, the defect's charge goes from +1 to 0, then −1. (+1/0) lies 2.13 eV above the valence-band top and 3.58 eV below the conduction-band bottom. (0/−1) lies 5.43 eV above the valence-band top and 0.27 eV below the conduction-band bottom.", "Counting from the valence-band top, the study from r²SCAN+rVV10's energies, in the same gap, has (+1/0) at 2.51 eV; (0/−1) at 5.35 eV.", "At a charge of +1, it has 5 Cl at 2.16 to 2.60 Å, where Al had 4 Cl at 2.09 to 2.21 Å, and lies 0.6 Å off the site, and one Cl atom has moved 1.0 Å towards the defect's site. At a charge of 0, with one unpaired electron and 95% of the atoms' spin on one Ti, it has 5 Cl at 2.24 to 2.64 Å, where Al had 4 Cl at 2.09 to 2.21 Å, and lies 0.7 Å off the site, and 2 Cl atoms have moved 0.8 to 0.9 Å off their sites. At a charge of −1, it has 4 Cl at 2.25 to 2.36 Å, where Al had 4 Cl at 2.09 to 2.21 Å, and lies 0.3 Å off the site, and one Cl atom has moved 1.0 Å off its site.", "In the study in r²SCAN, the last electron at a charge of −1 is bound hardly more deeply, if at all, than one that traps itself in the perfect crystal, which gains 0.53 eV with its self-interaction avoided. So it may belong or pass to the host, and that charge may not be stable. HSE06 often makes so wide a gap too narrow, by a few tenths of an eV or, in the widest, by over 2 eV, so levels may lie further from one edge or both than is given, and one just inside the true gap may be missed.", "The remaining notes are on the crystal's structure and ground state.", "Its volume ends 5% smaller than in the measured structure from which it began. The calculation leaves out thermal and zero-point expansion."]}, "run_times": {"this_property": ["Our DFT code, r²SCAN single point (48 atoms, 12 k-points): 48 s on 4 vCPUs (AMD EPYC).", "Our DFT code, r²SCAN single point (48 atoms, 48 k-points): 26 s on 16 vCPUs (AMD EPYC).", "Our DFT code, r²SCAN single point with band energies, 3 runs (48 atoms): from 18 s (12 k-points, bands at 3 k-points) to 33 s (12 k-points, bands at 18 k-points) on 16 vCPUs (AMD EPYC), summing to 70 s.", "Our DFT code, HSE06 single point (48 atoms, 3 k-points): 2.0 min on 32 vCPUs (AMD EPYC).", "Our DFT code, r²SCAN DFPT Γ-point phonons, permittivity and Born charges with their ground state (48 atoms, 12 k-points): 90 min on 16 vCPUs (AMD EPYC).", "pydefect, finite-size charge corrections, 13 runs: 1 to 3 s each on 4 vCPUs (AMD EPYC), summing to 28 s.", "Its runs, timed or not, include those on the perfect crystal, and the semilocal search for the defect's structures."]}}